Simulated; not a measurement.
{"formula": "SmNbO4", "space_group": "C2/c", "property": "relaxed structure and ground state", "method": {"name": "r²SCAN0", "program": "our DFT code", "in_general": "The crystal is relaxed with density functional theory in our DFT code, a plane-wave PAW code, using r²SCAN0, a hybrid of r²SCAN with a quarter of exact exchange, with spin. DFT starts from a learned potential's guess (PET-MAD or PET-OMat) where that lies near the starting structure, and from the starting structure too where the guess goes far. A few collinear magnetic orders are tried wherever a moment survives, and the relaxation keeps the starting symmetry unless such an order lowers it. All this is at 0 K, for perfectly ordered crystals, without zero-point energy, spin–orbit coupling, a Hubbard U or long-range dispersion forces. Here r²SCAN relaxes each crystal first and searches its magnetic orders. r²SCAN0 then relaxes it again on a coarser k-mesh, and its energy is corrected to the usual mesh by the change that r²SCAN shows between the two. In HSE06, where we tested it, that leaves an error of about 2 meV per atom in an insulator, and up to 20 in a metal. Where both functionals give a crystal no moments and a gap of over 0.15 eV, and r²SCAN shows that the coarser mesh displaces its structure, that is corrected in the same way.", "caveats": ["Holding 4f in the core can leave false steps in formation energy against La and Lu, which keep it in the valence. We haven't measured them in r²SCAN0. A frozen 4f shell overstates the lanthanides' contraction. In our r²SCAN tests against measured cells, insulators' volumes were typically 2% too large with Pr or Nd and 1 to 2% too small with Dy to Tm, against 0.5% too large with Y, La or Lu.", "Our PAW files hold the 4f electrons of Sm in the core, as those of a trivalent ion, so its 4f moments and levels are left out unless a method treats that shell by name."]}, "notes": ["Sm is calculated as trivalent, with its 4f electrons held in the core, so their moment and levels are left out. Its PAW file is pslibrary's, regenerated by Quantum ESPRESSO 7.5's atomic code with an added f projector that was set by agreement with VASP.", "Holding 4f in the core can leave false steps in formation energy against La and Lu, which keep it in the valence. We haven't measured them in r²SCAN0. A frozen 4f shell overstates the lanthanides' contraction. In our r²SCAN tests against measured cells, insulators' volumes were typically 2% too large with Pr or Nd and 1 to 2% too small with Dy to Tm, against 0.5% too large with Y, La or Lu."], "structure": {"cell": {"a": 7.143, "b": 11.133, "c": 5.112, "beta": 131.27}, "sites": [["Sm", "4e", 0, 0.1291, 0.25], ["Nb", "4e", 0, 0.6055, 0.25], ["O", "8f", 0.1537, 0.2924, 0.6603], ["O", "8f", 0.2414, 0.4675, 0.1944]], "relaxed_in": "r²SCAN0", "starting_structure": "a calculated one from the Materials Project", "before_relaxation": {"space_group": "C2/c", "cell": {"a": 7.21, "b": 11.226, "c": 5.167, "beta": 131.41}, "sites": [["Sm", "4e", 0, 0.1289, 0.25], ["Nb", "4e", 0, 0.606, 0.25], ["O", "8f", 0.1562, 0.2908, 0.6606], ["O", "8f", 0.2443, 0.4679, 0.1991]]}}, "values": {"volume_Å3_per_atom": 12.73, "density_g_per_cm3": 6.68, "band_gap_eV": 6.39, "least_direct_gap_eV": 6.55, "magnetic_order_without_4f_moments": "none"}, "notes_on_the_results": {"notes": ["Relaxed SmNbO₄: space group C2/c, 12 atoms in the primitive cell, 12.73 Å³ per atom, 6.68 g/cm³", "Neighbours: Sm has 8 O at 2.37 to 2.46 Å. Nb has 6 O (2 at 1.84, 2 at 1.90 and 2 at 2.46 Å) [2 more O at 3.11 Å]. O1 has 1 Nb at 1.84 Å and 2 Sm at 2.37 and 2.42 Å. O2 has 2 Nb at 1.90 and 2.46 Å and 2 Sm at 2.39 and 2.46 Å. The shortest Nb–Nb distance is 3.47 Å, Sm–Nb 3.58 Å and Sm–Sm 3.81 Å.", "Formation energy: −3.501 eV per atom, from rhombohedral Sm (space group R-3m), bcc Nb (space group Im-3m) and O₂ molecules.", "Magnetism: no moments. Sm's 4f moment is left out, since its 4f electrons are held in the core.", "r²SCAN had relaxed the crystal to 12.94 Å³ per atom.", "Band gap (r²SCAN0): 6.39 eV, indirect, from Γ to the zone-boundary point k = (0, 1, 0). The least direct gap is 6.55 eV, at the zone-boundary point k = (0, 1, 0). On this structure r²SCAN's gap is 4.22 eV, and its least direct gap is 4.37 eV. Here k is in the reciprocal axes of the conventional cell."]}, "run_times": {"this_calculation": ["The learned potential PET-OMat, first guess at the structure, which DFT may not use (12 atoms): 9 s on 4 vCPUs (AMD EPYC).", "Our DFT code, r²SCAN single point, 4 runs (12 atoms): from 3 s (3×3×3 k-mesh) to 9 s (256 k-points) on 4 vCPUs (AMD EPYC), summing to 27 s.", "Our DFT code, r²SCAN relaxation (12 atoms, 60 k-points, 7 steps): 9 s on 4 vCPUs (AMD EPYC).", "Our DFT code, r²SCAN0 relaxation (12 atoms, 3×3×3 k-mesh, 8 steps): 3.2 min on 16 vCPUs (AMD EPYC).", "Our DFT code, r²SCAN single point with band energies (12 atoms, 60 k-points, bands at 110 k-points): 6 s on 16 vCPUs (AMD EPYC).", "Our DFT code, r²SCAN single point with band energies (12 atoms, 60 k-points, bands at 10 k-points): 4 s on 4 vCPUs (AMD EPYC).", "Our DFT code, r²SCAN0 single point with band energies (12 atoms, 32 k-points, bands at 3 k-points): 40 s on 16 vCPUs (AMD EPYC).", "Together these used 67 vCPU-minutes."]}}